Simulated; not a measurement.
{"formula": "ThFe2SiC", "space_group": "Cmcm", "property": "magnetic moments under pressure", "method": {"name": "r²SCAN, from cells of slightly less and more volume with the shape and atoms relaxed, at 0 K", "program": "dft", "known_error": "In our tests of r²SCAN on three strongly magnetic metals, the net moment's fall with pressure was within 12% of the measured one in two of them, but three times too small in YFe₂, and in 29 crystals whose d ln m/d ln V was 1 or more, another meta-GGA found no magnetic order in half, and typically differed by a factor of two in the rest."}, "notes": ["The values leave out spin–orbit coupling.", "The remaining notes are on the crystal's structure and ground state.", "r²SCAN can give a metal moments that are too large, or that the real one lacks, and can choose the wrong order."], "values": {"log_moment_slope_with_log_volume": 1.21, "hydrostatic_bulk_modulus_GPa": 144}, "structure": {"cell": {"a": 3.766, "b": 10.986, "c": 7.194}, "sites": [["Th", "4c", 0, 0.4533, 0.25], ["Fe", "8f", 0, 0.1679, 0.0557], ["Si", "4c", 0, 0.7306, 0.25], ["C", "4a", 0, 0, 0]], "relaxed_in": "r²SCAN", "starting_structure": "a calculated one from the Materials Project"}, "ground_state": {"method": "r²SCAN", "program": "dft", "energy_above_hull_meV_per_atom": 0, "magnetic_order": "antiferromagnetic"}, "notes_on_the_results": {"notes": ["With 2% less and more volume (steps of 0.02 in ln V), and the shape and atoms relaxed, in the same magnetic order, the pressure changes by +2.99 and −2.76 GPa, which is a bulk modulus of 144 GPa. Each 1% of volume changes a by 0.26%, b by 0.35% and c by 0.39%.", "The integral of the spin density's size, which is 1.14 μB per atom, changes by −2.49% when squeezed and by +2.36% when stretched, so d ln m/d ln V is 1.21."]}, "run_times": {"this_property": ["r²SCAN relaxation in a fixed cell, 6 runs (20 atoms, 300 k-points, spin-polarised): from 49 s (2 steps) to 93 s (4 steps) on 16 vCPUs (AMD EPYC), summing to 6.9 min."]}}